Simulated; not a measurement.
{"formula": "C5H3Br2N", "space_group": "Pnma", "property": "electric field gradients and quadrupole couplings", "method": {"name": "r²SCAN+rVV10", "program": "dft", "known_error": "In our tests on 74 crystals, 83 quadrupole couplings of various elements lay typically 10% from the measured ones, and within 25% four times in five, though small ones can be far off."}, "notes": ["The gradients are for atoms at rest. Vzz is the tensor's principal value of largest size. A coupling is the size of eQVzz/h, for the isotope's tabulated quadrupole moment Q (Stone, IAEA, INDC(NDS)-0833, 2021). A site's number counts its element's sites in the structure's order.", "Our tests had no ²H, and no ¹⁴N in a molecule. Where water or a CH₃, NH₃ or NH₄ group turns, a measured coupling is an average, and can be far smaller.", "The remaining notes are on the crystal's structure and ground state.", "In a crystal of molecules, the gap in r²SCAN+rVV10 was typically 35 to 45% narrower than by G₀W₀ in our tests."], "caution": "Some of these results are doubtful; see the notes after them.", "structure": {"cell": {"a": 6.053, "b": 6.413, "c": 15.757}, "sites": [["C", "4c", 0.0617, 0.25, 0.0064], ["C", "4c", 0.1726, 0.25, 0.9293], ["C", "4c", 0.1861, 0.25, 0.0803], ["C", "4c", 0.4016, 0.25, 0.9272], ["C", "4c", 0.414, 0.25, 0.0713], ["H", "4c", 0.1073, 0.25, 0.1419], ["H", "4c", 0.3823, 0.25, 0.4914], ["H", "4c", 0.493, 0.25, 0.868], ["N", "4c", 0.0202, 0.25, 0.5013], ["Br", "4c", 0.0089, 0.25, 0.8269], ["Br", "4c", 0.0936, 0.25, 0.3286]], "relaxed_in": "r²SCAN+rVV10", "starting_structure": "a measured one from the Crystallography Open Database"}, "values": {"sites": {"C1": {"Vzz_1e21_V_per_m2": 3.75, "asymmetry": 0.3}, "C2": {"Vzz_1e21_V_per_m2": -3.31, "asymmetry": 0.63}, "C3": {"Vzz_1e21_V_per_m2": 2.6, "asymmetry": 0.29}, "C4": {"Vzz_1e21_V_per_m2": 2.49, "asymmetry": 0.87}, "C5": {"Vzz_1e21_V_per_m2": -2.7, "asymmetry": 0.52}, "H1": {"Vzz_1e21_V_per_m2": 2.88, "asymmetry": 0.07, "isotope": "2H", "quadrupole_coupling_size_MHz": 0.199, "highest_NQR_line_MHz": 0.153}, "H2": {"Vzz_1e21_V_per_m2": 2.55, "asymmetry": 0.05, "isotope": "2H", "quadrupole_coupling_size_MHz": 0.177, "highest_NQR_line_MHz": 0.135}, "H3": {"Vzz_1e21_V_per_m2": 2.8, "asymmetry": 0.08, "isotope": "2H", "quadrupole_coupling_size_MHz": 0.193, "highest_NQR_line_MHz": 0.149}, "N": {"Vzz_1e21_V_per_m2": -9.24, "asymmetry": 0.13, "isotope": "14N", "quadrupole_coupling_size_MHz": 4.57, "highest_NQR_line_MHz": 3.57}, "Br1": {"Vzz_1e21_V_per_m2": 75.3, "asymmetry": 0.07, "Vzz_axis": "towards a neighbouring C", "isotope": "79Br", "quadrupole_coupling_size_MHz": 562, "highest_NQR_line_MHz": 281}, "Br2": {"Vzz_1e21_V_per_m2": 71.7, "asymmetry": 0.1, "Vzz_axis": "towards a neighbouring C", "isotope": "79Br", "quadrupole_coupling_size_MHz": 535, "highest_NQR_line_MHz": 268}}}, "ground_state": {"method": "r²SCAN+rVV10", "program": "dft", "energy_above_hull_meV_per_atom": 321, "magnetic_order": "none"}, "notes_on_the_results": {"notes": ["By Löwdin's projections, Br1's p orbital along the axis of Vzz holds 1.19 electrons, and the two across it 1.94 each on average; Br2's p orbital along the axis of Vzz holds 1.22 electrons, and the two across it 1.94 each on average. These counts move charge from anions to cations, so they compare only between sites with like neighbours, and to about 0.03 electron. In our tests such counts followed large changes of a gradient, but not always those of about 10%.", "Where the asymmetry is near 1, Vzz's sign and axis say little."]}, "run_times": {"this_property": ["r²SCAN+rVV10 single point with electric field gradients (44 atoms, 60 k-points): 16 s on 16 vCPUs (Intel Xeon).", "r²SCAN+rVV10 single point (44 atoms, 60 k-points): 19 s on 16 vCPUs (AMD EPYC).", "Together these used 9.3 vCPU-minutes."]}}